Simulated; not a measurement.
{"formula": "Nb14RuIr", "space_group": "Cmmm", "property": "optical response and colour of a metal", "method": {"name": "r²SCAN", "program": "dft", "known_error": "In our tests on 21 metals, its reflectance near 633 nm missed the measured one by 4 percentage points in the median, but by 19 to 28 in copper, TiN and AuAl₂, and in an earlier test by 38 in VN."}, "notes": ["The spectrum is that of independent particles, without local fields or spin–orbit coupling. The free electrons' damping isn't calculated, but taken as 0.1 eV. The transitions between bands are smeared by 0.1 eV, and their lifetimes, which would smooth peaks and dips, are left out.", "A reflectance is a flat surface's at normal incidence, and the colour is that of its mirror reflection in daylight. They and ε are means over polarisations. The film is free-standing and has that mean ε, and the sunlight is AM1.5G. The sphere is far smaller than the wavelength, and a value for a range is a mean over photon energy.", "The lowest plasmon is taken as the first energy at which ε₁ rises through zero with an ε₂ under 2, or under 5 if that zero is sharp. The strongest peak of energy loss can lie far higher. Over 8 eV ε₁ often grazes zero, so the plasmon can be many eV wide, and another zero could have counted. Its energy hasn't been tested against measurement."], "structure": {"cell": {"a": 6.504, "b": 9.295, "c": 9.198}, "sites": [["Nb", "2a", 0, 0, 0], ["Nb", "2b", 0.5, 0, 0], ["Nb", "4e", 0.25, 0.25, 0], ["Nb", "4f", 0.25, 0.25, 0.5], ["Nb", "8n", 0, 0.2494, 0.2547], ["Nb", "8o", 0.2521, 0, 0.2588], ["Ru", "2c", 0.5, 0, 0.5], ["Ir", "2d", 0, 0, 0.5]], "relaxed_in": "r²SCAN", "starting_structure": "a calculated one from the Alexandria database"}, "values": {"unscreened_plasma_energy_of_free_electrons_eV": 6.06, "least_unscreened_plasma_energy_over_polarisations_eV": 5.23, "polarisation_of_plasmon_and_onset": "along a", "lowest_plasmon_eV": 11.27, "interband_onset_eV": null, "reflectance_percent": {"450 nm": 59, "550 nm": 64, "633 nm": 66, "650 nm": 66}, "permittivity_at_633_nm": {"ε1": -10, "ε2": 30}, "interband_ε2": {"0.5 eV": 104, "0.75 eV": 58, "1 eV": 47, "1.25 eV": 42, "1.5 eV": 37, "2 eV": 28, "3 eV": 17, "5 eV": 18}, "plasmonic_quality_−ε1/ε2_at_633_nm": 0.35, "colour_CIELAB": {"L*": 84, "a*": 0, "b*": 5, "C*": 5}, "sunlight_absorbed_by_an_opaque_piece_percent": 31, "daylight_through_a_10_nm_film_percent": 16, "width_of_hyperbolic_range_eV": 0.0, "absorption_of_a_small_sphere_in_water_um2_per_um3": {"400 to 700 nm": 12, "700 to 1350 nm": 3.3}, "mean_interband_ε2_from_800_to_2500_nm": 52}, "ground_state": {"method": "r²SCAN", "program": "dft", "energy_above_hull_meV_per_atom": 22, "magnetic_order": "none"}, "notes_on_the_results": {"notes": ["The free electrons' plasma energy is 6.06 eV (7.0 along a, 5.9 along b and 5.2 along c). The plasmon is given for light polarised along a, where the crystal conducts best. With the transitions between bands, the lowest plasmon lies at 11.27 eV, where that polarisation's ε₁ rises through zero and ε₂, with the free electrons' part, is 1.6.", "Up to 8 eV, the mean ε₂ of the transitions between bands has a local peak of 20 at 4.6 eV. For light polarised along a, the ε₂ of the transitions between bands is already over 1 at 0.3 eV, the lowest energy that is looked at, so no onset is given. A clear window, in which it stays under 1 just above the plasmon, is looked for only where the plasmon lies under 5 eV.", "At 633 nm, depending on the polarisation, it reflects 68% along a, 64% along b and 67% along c, a contrast of 4 points.", "The absorption of a small sphere of it in water has no strong, clear peak between 0.5 and 5 eV, but rises to 28 μm² per μm³ by 5 eV. The sphere's plasmon needs ε₁ near −3.5 and a small ε₂.", "From 3.71 eV to 4.45 eV, ε₁ is negative for one polarisation and positive for another. But to count as hyperbolic it has to be larger in size than ε₂ in both, and no such range is 0.05 eV wide. Within that stretch it comes nearest at 4.00 eV, where ε is −1.4 + 14i along a, 1.5 + 17i along b and −0.34 + 16i along c."]}, "run_times": {"this_property": ["r²SCAN single point with independent-particle optics (16 atoms, 240 k-points, 120-point k-mesh for the optics, 273 bands, k·p interpolation between the k-points): 72 s on 16 vCPUs (AMD EPYC)."]}}